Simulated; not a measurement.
{"formula": "NiAu6Zn", "space_group": "P4/mmm", "property": "magnetic moments under pressure", "method": {"name": "r²SCAN, from cells of slightly less and more volume with the shape and atoms relaxed, at 0 K", "program": "dft", "known_error": "In our tests of r²SCAN on three strongly magnetic metals, the net moment's fall with pressure was within 12% of the measured one in two of them, but three times too small in YFe₂, and in 29 crystals whose d ln m/d ln V was 1 or more, another meta-GGA found no magnetic order in half, and typically differed by a factor of two in the rest."}, "notes": ["The values leave out spin–orbit coupling.", "The remaining notes are on the crystal's structure and ground state.", "r²SCAN can give a metal moments that are too large, or that the real one lacks, and can choose the wrong order."], "caution": "The crystal's structure or ground state is in some doubt; see the notes after the results.", "structure": {"cell": {"a": 5.696, "c": 3.999}, "sites": [["Ni", "1a", 0, 0, 0], ["Au", "2f", 0, 0.5, 0], ["Au", "4k", 0.2478, 0.2478, 0.5], ["Zn", "1c", 0.5, 0.5, 0]], "relaxed_in": "r²SCAN", "starting_structure": "a calculated one from the Alexandria database"}, "values": {"log_moment_slope_with_log_volume": null, "hydrostatic_bulk_modulus_GPa": null}, "ground_state": {"method": "r²SCAN", "program": "dft", "energy_above_hull_meV_per_atom": 64, "magnetic_order": "ferromagnetic", "kind_of_order_is_decided_in_this_method": false}, "notes_on_the_results": {"notes": ["The moments end in another state, even with no strain, so the numbers that follow may be far off, and don't count as results. With 2% less and more volume (steps of 0.02 in ln V), and the shape and atoms relaxed, in the same magnetic order, the pressure changes by +3.26 and −2.91 GPa, which is a bulk modulus of 154 GPa. Each 1% of volume changes a by 0.34% and c by 0.33%. The integral of the spin density's size, which is 0.06 μB per atom, changes by −14.88% when squeezed and by +12.98% when stretched, so d ln m/d ln V is 6.97. The net moment changes by −0.041 and +0.033 μB per formula unit.", "The remaining notes are on the crystal's structure and ground state.", "The magnetic order is undecided, since the lowest states are too close to rank with confidence."]}, "run_times": {"this_property": ["r²SCAN relaxation in a fixed cell, 7 runs (8 atoms, 648 k-points, spin-polarised): from 7 s (1 step) to 34 s (3 steps) on 16 vCPUs, summing to 2.4 min."]}}